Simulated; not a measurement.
{"formula": "NaLa2SbO6", "space_group": "R-3", "property": "band gap", "method": {"name": "HSE06, without phonons or spin–orbit coupling, but for the values that name the coupling", "program": "dft", "known_error": "In our tests on crystals other than halides to which it gave 4 to 6 eV, HSE06 missed 14 measured band gaps by 0.4 eV on average, nearly always too narrow, and 28 edges of absorption by as much, either way."}, "notes": ["The change that spin–orbit coupling makes to the gap is from HSE06 made self-consistent with it.", "Coordinates of k are in the reciprocal axes of the conventional cell."], "structure": {"cell": {"a": 5.875, "c": 13.801}, "sites": [["Na", "3a", 0, 0, 0], ["La", "6c", 0, 0, 0.2571], ["Sb", "3b", 0, 0, 0.5], ["O", "18f", 0.0499, 0.2967, 0.583]], "relaxed_in": "r²SCAN", "starting_structure": "a calculated one from the Alexandria database"}, "values": {"band_gap_eV": 5.78, "gap_type": "indirect", "valence_top_at": "zone-boundary point k = (0.5, 0, 0.5)", "conduction_bottom_at": "Γ", "least_direct_gap_eV": 6.18, "least_direct_gap_at": "Γ", "band_gap_with_spin_orbit_eV": 5.78, "least_direct_gap_with_spin_orbit_eV": 6.17}, "ground_state": {"method": "r²SCAN", "program": "dft", "energy_above_hull_meV_per_atom": 30, "band_gap_eV": 4.7, "band_gap_with_spin_orbit_eV": 4.71, "magnetic_order": "none"}, "notes_on_the_results": {"notes": ["The remaining notes are on the crystal's structure and ground state.", "The crystal lies 30 meV per atom above another structure of this formula, one from our own calculations in space group P2_1/c."]}, "run_times": {"this_property": ["HSE06 single point with band energies, 2 runs (10 atoms): 9 s (3×3×3 k-mesh, bands at 1 k-point) and 16 s (50 k-points, bands at 3 k-points) on 16 vCPUs (Intel Xeon).", "HSE06+SOC single point with band energies (10 atoms, 3×3×3 k-mesh, bands at 1 k-point): 50 s on 16 vCPUs (Intel Xeon).", "Together these used 20 vCPU-minutes."]}}